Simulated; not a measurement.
{"formula": "Ni2PtCu5", "space_group": "I4/mmm", "property": "optical response and colour of a metal", "method": {"name": "r²SCAN", "program": "dft", "known_error": "In our tests on 21 metals, its reflectance near 633 nm missed the measured one by 4 percentage points in the median, but by 19 to 28 in copper, TiN and AuAl₂, and in an earlier test by 38 in VN."}, "notes": ["The spectrum is that of independent particles, without local fields or spin–orbit coupling. The free electrons' damping isn't calculated, but taken as 0.1 eV. The transitions between bands are smeared by 0.1 eV, and their lifetimes, which would smooth peaks and dips, are left out.", "A reflectance is a flat surface's at normal incidence, and the colour is that of its mirror reflection in daylight. They and ε are means over polarisations. The film is free-standing and has that mean ε, and the sunlight is AM1.5G. The sphere is far smaller than the wavelength, and a value for a range is a mean over photon energy.", "r²SCAN puts the filled d bands of Cu too high, so any transitions from them begin too low, in a true metal by some tenths of an eV. These are the figures of the magnetic order that is given, and can change much with that order. The plasma energy and colour can be far off if the moments are false.", "The lowest plasmon is taken as the first energy at which ε₁ rises through zero with an ε₂ under 2, or under 5 if that zero is sharp."], "caution": "The crystal's structure or ground state is in some doubt; see the notes after the results.", "structure": {"cell": {"a": 3.63, "c": 14.216}, "sites": [["Ni", "4e", 0, 0, 0.2495], ["Pt", "2a", 0, 0, 0], ["Cu", "2b", 0, 0, 0.5], ["Cu", "8g", 0, 0.5, 0.1315]], "relaxed_in": "r²SCAN", "starting_structure": "a calculated one from the Alexandria database"}, "values": {"unscreened_plasma_energy_of_free_electrons_eV": 4.71, "least_unscreened_plasma_energy_over_polarisations_eV": 4.3, "polarisation_of_plasmon_and_onset": "across c", "lowest_plasmon_eV": null, "interband_onset_eV": null, "reflectance_percent": {"450 nm": 58, "550 nm": 61, "633 nm": 65, "650 nm": 65}, "permittivity_at_633_nm": {"ε1": -9.8, "ε2": 18}, "interband_ε2": {"0.5 eV": 114, "0.75 eV": 58, "1 eV": 35, "1.25 eV": 30, "1.5 eV": 26, "2 eV": 17, "3 eV": 11, "5 eV": 5.4}, "plasmonic_quality_−ε1/ε2_at_633_nm": 0.54, "colour_CIELAB": {"L*": 83, "a*": 1, "b*": 4, "C*": 4}, "sunlight_absorbed_by_an_opaque_piece_percent": 32, "daylight_through_a_10_nm_film_percent": 25, "width_of_hyperbolic_range_eV": 0.0, "absorption_of_a_small_sphere_in_water_um2_per_um3": {"400 to 700 nm": 18, "700 to 1350 nm": 4.3}, "mean_interband_ε2_from_800_to_2500_nm": 46}, "ground_state": {"method": "r²SCAN", "program": "dft", "energy_above_hull_meV_per_atom": 56, "magnetic_order": "ferromagnetic", "kind_of_order_is_decided_in_this_method": false}, "notes_on_the_results": {"notes": ["The free electrons' plasma energy is 4.71 eV (4.9 across c and 4.3 along c). The plasmon is given for light polarised across c, where the crystal conducts best. That polarisation's ε₁ first rises through zero at 5.22 eV, but with an ε₂ of 5.1 that is too damped to count as a plasmon. That polarisation has no plasmon up to 24 eV.", "Up to 8 eV, the mean ε₂ of the transitions between bands has a local peak of 6.7 at 5.6 eV. For light polarised across c, the ε₂ of the transitions between bands is already over 1 at 0.3 eV, the lowest energy that is looked at, so no onset is given.", "The absorption of a small sphere of it in water has no strong, clear peak between 0.5 and 5 eV, but rises to 79 μm² per μm³ by 5 eV. The sphere's plasmon needs ε₁ near −3.5 and a small ε₂.", "From 5.14 eV to 5.22 eV, ε₁ is negative for one polarisation and positive for another, and that is the widest of several such stretches. But to count as hyperbolic it has to be larger in size than ε₂ in both, and no such range is 0.05 eV wide. Within that stretch it comes nearest at 5.20 eV, where ε is −0.13 + 5.0i across c and 0.15 + 5.5i along c.", "The remaining notes are on the crystal's structure and ground state.", "The magnetic order is undecided, since the lowest states are too close to rank with confidence. DFT often gives a metal weak moments that the real one lacks, so this one's may not be real."]}, "run_times": {"this_property": ["r²SCAN single point with independent-particle optics (8 atoms, 1,024 k-points, 512-point k-mesh for the optics, 123 bands, k·p interpolation between the k-points, spin-polarised): 3.6 min on 4 vCPUs (AMD EPYC)."]}}